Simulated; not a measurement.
{"formula": "Bi4Ti3O12", "space_group": "Aea2", "property": "dielectric response", "method": {"name": "r²SCAN perturbation theory, at 0 K", "program": "dft", "known_error": "In our tests of r²SCAN on salts of Pb or Bi, without spin–orbit coupling, no electronic permittivity under 10 was compared with a measurement."}, "notes": ["r²SCAN can greatly overstate the polar distortion of a salt of Pb or Bi, and the frequencies and the static permittivity may then be well off.", "The indices and the reflectance, at normal incidence, hold well below the gap and above the vibrations, and the polarisability is by Clausius and Mossotti's relation. A single permittivity is a mean over directions, and the single index and the reflectance follow from the mean electronic permittivity. The principal indices are listed lowest first, and the birefringence is their spread.", "Tensors have x along a and y in the plane of a and b, and a Born tensor is that of the atom at its site's listed position, with a row for each direction of the field. An element's sites are numbered in the structure's order.", "The listed frequencies are harmonic, at Γ and transverse, with each degenerate set given once, and a negative one is imaginary. Stability away from Γ wasn't calculated.", "The remaining notes are on the crystal's structure and ground state.", "With spin–orbit coupling a gap in r²SCAN is usually too narrow, so it needn't be nearer the real one than the gap without."], "caution": "The crystal's structure or ground state is in some doubt; see the notes after the results.", "values": {"static_permittivity": null, "electronic_permittivity": 6.23, "ionic_permittivity": null, "refractive_index": 2.5, "principal_refractive_indices": [2.459, 2.468, 2.561], "birefringence": 0.102, "reflectance_below_the_gap": 0.183, "electronic_polarisability_Å3_per_formula_unit": 37.2, "static_permittivity_tensor": null, "electronic_permittivity_tensor": [[6.56, 0, 0], [0, 6.04, 0], [0, 0, 6.09]], "born_charges_e": [{"site": "Bi1", "mean": 4.84, "tensor": [[5.33, -0.12, -0.11], [0.09, 4.45, -0.2], [-0.03, 0.1, 4.75]]}, {"site": "Bi2", "mean": 4.73, "tensor": [[4.8, -0.44, -0.22], [-0.82, 4.56, -0.5], [-0.3, -0.09, 4.82]]}, {"site": "Ti1", "mean": 5.91, "tensor": [[6.84, 0.08, 0], [0.56, 5.25, 0], [0, 0, 5.64]]}, {"site": "Ti2", "mean": 5.58, "tensor": [[5.94, 0.41, -0.25], [0.38, 5.59, 0.61], [0.1, 0.2, 5.23]]}, {"site": "O1", "mean": -2.91, "tensor": [[-2.11, -1.08, -0.18], [-1.13, -4.58, 0.62], [-0.25, 0.32, -2.03]]}, {"site": "O2", "mean": -3.05, "tensor": [[-2.88, 0.4, -0.52], [0.39, -3.43, -0.45], [-0.58, -0.25, -2.85]]}, {"site": "O3", "mean": -3.03, "tensor": [[-3.89, 0.56, 1.42], [0.72, -2.17, 0.12], [1.52, 0.27, -3.03]]}, {"site": "O4", "mean": -3.05, "tensor": [[-3.56, 0.54, -0.74], [0.42, -2.07, 0.46], [-0.64, 0.33, -3.51]]}, {"site": "O5", "mean": -2.89, "tensor": [[-2.97, 0.46, -0.2], [0.21, -2.72, 0.24], [0.16, 0.19, -2.99]]}, {"site": "O6", "mean": -3.18, "tensor": [[-4.07, 0.64, 1.59], [0.53, -2.26, -0.06], [1.49, -0.22, -3.21]]}], "infrared_active_frequencies_cm-1": [-54, 34, 36, 48, 58, 67, 71, 72, 72, 74, 83, 91, 96, 102, 131, 134, 134, 142, 144, 148, 151, 163, 175, 175, 180, 187, 187, 202, 202, 214, 218, 226, 229, 232, 239, 243, 252, 253, 269, 272, 273, 278, 290, 298, 303, 310, 314, 325, 328, 337, 358, 363, 367, 370, 377, 382, 388, 395, 398, 399, 411, 437, 438, 444, 456, 456, 481, 484, 508, 512, 516, 528, 549, 552, 558, 566, 587, 609, 654, 666, 781, 796, 847], "permittivity_that_each_adds": null, "other_optical_frequencies_cm-1": [49, 51, 72, 79, 105, 111, 126, 194, 208, 224, 254, 266, 297, 320, 325, 361, 369, 388, 407, 410, 462, 483, 489, 513, 553, 667, 780, 830], "highest_polar_longitudinal_frequency_cm-1": 847}, "measured": ["Measured on Bi4Ti3O12 (phase not stated): refractive index 2.6725 (at 589 nm).", "Measured on Bi4Ti3O12 (phase not stated): refractive index 2.59 (single crystal)."], "structure": {"cell": {"a": 5.425, "b": 33.003, "c": 5.478}, "sites": [["Bi", "8b", 0.0006, 0.0662, 0], ["Bi", "8b", 0.023, 0.2114, 0.0219], ["Ti", "4a", 0, 0, 0.4551], ["Ti", "8b", 0.002, 0.3723, 0.9498], ["O", "8b", 0.0578, 0.1801, 0.4408], ["O", "8b", 0.0701, 0.4416, 0.9042], ["O", "8b", 0.2059, 0.3766, 0.6389], ["O", "8b", 0.2272, 0.11, 0.7009], ["O", "8b", 0.2387, 0.2501, 0.7443], ["O", "8b", 0.2454, 0.0092, 0.1687]], "relaxed_in": "r²SCAN", "starting_structure": "a calculated one from the Materials Project"}, "ground_state": {"method": "r²SCAN", "program": "dft", "energy_above_hull_meV_per_atom": 0, "magnetic_order": "none"}, "notes_on_the_results": {"notes": ["The static permittivity is too unsure to count as a result. A vibration at Γ is imaginary, at 54i cm⁻¹, so in r²SCAN the crystal would distort, unless zero-point motion or heat holds it. The ions' response holds only at a minimum. Moving the atoms along the vibration at 54i cm⁻¹ would lower the space group to Pc. From the electrons and the real vibrations alone, the static permittivity would be 104 along a, 77.0 along b and 49.3 along c, with a mean of 76.8.", "The lowest optical vibration's kinetic energy is 96% O, and the highest one's 75% O and 25% Ti.", "By site, the lowest vibration's kinetic energy is 87% O6.", "The remaining notes are on the crystal's structure and ground state.", "The ground state's band edges weren't searched for again with spin–orbit coupling, so its gap with that may be too wide.", "Without spin–orbit coupling, a wide gap in r²SCAN of an oxide of Bi is typically within about 10% of the measured edge of absorption."]}, "run_times": {"this_property": ["r²SCAN DFPT Γ-point phonons, permittivity and Born charges with their ground state (38 atoms, 30 k-points, further k-points of its own for the field's response): 5.8 min on 16 vCPUs (AMD EPYC)."]}}